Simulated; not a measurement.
{"formula": "Y2Ag2Te3Se", "space_group": "Cm", "property": "lattice thermal conductivity", "of": {"temperature_K": 600}, "method": {"name": "the phonons' Boltzmann equation with three-phonon, four-phonon and isotope scattering, and wave-like tunnelling between branches, on forces from r²SCAN+rVV10", "program": "The DFT code, phono3py 4.13 and FourPhonon 1.3, with our own scripts for the force constants", "known_error": "In our tests near 300 K, some in PBEsol, crystals that were too anharmonic for this method or had imaginary modes came out at 0.3 to 4 times the measured value."}, "notes": ["Te and Se are ordered here on sites with like surroundings, over which a real sample may mix them at random. The conductivity is the ordered model's. Scattering by disorder is left out, so the disordered alloy's may be several times lower, above all where it mixes unlike masses.", "An element's sites are numbered in the order in which the structure lists them.", "Wavevectors q are in the reciprocal axes of the conventional cell.", "The values leave out spin–orbit coupling.", "The remaining notes are on the crystal's structure and ground state.", "r²SCAN+rVV10 puts Cu's and Ag's filled d levels too high, so such a compound's gap is typically 0.6 to 1.1 eV too narrow, and can close."], "caution": "Some of these results are doubtful; see the notes after them.", "structure": {"cell": {"a": 9.727, "b": 10.187, "c": 4.517, "beta": 90.65}, "sites": [["Ag", "4b", 0, 0.2469, 0], ["Y", "2a", 0.2513, 0, 0.184], ["Y", "2a", 0.7235, 0, 0.7722], ["Te", "2a", 0.9422, 0, 0.2703], ["Te", "4b", 0.2483, 0.2047, 0.6934], ["Se", "2a", 0.5408, 0, 0.2542]], "relaxed_in": "r²SCAN+rVV10", "starting_structure": "a calculated one from the Open Quantum Materials Database"}, "values": {"conductivity_W_per_m_K": null}, "ground_state": {"method": "r²SCAN+rVV10", "program": "dft", "energy_above_hull_meV_per_atom": 26, "magnetic_order": "none"}, "notes_on_the_results": {"notes": ["The conductivity isn't settled, since in displacements as large as thermal motion's at 600 K the cubic forces are 32.4% of the harmonic ones, and we trust force constants of the lattice at rest only up to 30%. The fitted force constants give no imaginary phonon.", "Its phonons' widths are on average 16.0% of their frequencies, counting none as over 100%, where we trust this perturbation theory only up to 8%. The solution itself came to 0.51 W/(m K), as a mean over directions. That and the figures below may be far off, and count as no values. In our tests, crystals that were too anharmonic mostly came out at 0.4 to 0.9 times their measured conductivities, but CuI at 4 times. The force constants were fitted to the forces in 178 randomly displaced supercells, with Born charges found by perturbation theory with r²SCAN.", "By direction, the solution came to 0.55 W/(m K) along a, 0.52 along b and 0.46 along c.", "The heat capacity is 1.47 MJ/(m³ K). In displacements as large as classical thermal motion's, the cubic forces are 32% of the harmonic ones. The strongest bonds set that figure, which says little of a loosely held atom. Over all the modes, most of which carry little heat, the phonons' widths are on average 16.0% of their frequencies. Four-phonon collisions make 29% of the scattering of those that carry the heat.", "Half of the heat is carried by phonons below 23 cm⁻¹, and nine tenths below 137, in a spectrum that reaches 213. Half is carried by free paths of over 7.8 nm, in modes that hold 0.47% of the heat capacity. Half is carried by phonons that are faster than 1.6 km/s, and half by those that live longer than 4.6 ps. These medians follow whichever modes still carry the heat, so more scattering can raise them.", "By frequency, in steps of 20 cm⁻¹ from zero, the shares of the heat are 41, 26, 6, 7, 4, 3, 3, 3 and 3%, with 4% above 180. By branch, counted from the lowest at each wavevector, the first 6 carry 26, 26, 14, 2, 2 and 3%, and the other 18 together 27%.", "These are the 8 modes with the largest shares of the heat on this mesh of 1,274 wavevectors, each with its number of equivalent wavevectors, its frequency, speed and lifetime, and their joint share: branch 1 at q = (0, 0, 1/13), ×2, 11 cm⁻¹, 1.9 km/s, 40 ps, 3.6%; branch 3 at q = (0, 0, 1/13), ×2, 18 cm⁻¹, 3.2 km/s, 15 ps, 3.6%; branch 2 at q = (0, 1/7, 0), ×2, 10 cm⁻¹, 2.1 km/s, 42 ps, 3.2%; branch 2 at q = (1/7, 0, 0), ×2, 10 cm⁻¹, 2.0 km/s, 40 ps, 3.0%; branch 2 at q = (0, 0, 1/13), ×2, 12 cm⁻¹, 2.0 km/s, 28 ps, 2.6%; branch 1 at q = (1/7, 1/7, 0), ×4, 14 cm⁻¹, 2.0 km/s, 19 ps, 2.4%; branch 2 at q = (0, 1/7, 1/13), ×4, 14 cm⁻¹, 1.8 km/s, 21 ps, 2.4%; branch 3 at q = (1/7, 1/7, 0), ×4, 22 cm⁻¹, 3.0 km/s, 7.7 ps, 2.2%. The modes nearest Γ also stand for the longer waves that the mesh misses, so their shares, and those of the lowest frequencies, depend on the mesh. The four-phonon rates are sampled at random, so the lifetime and share of a mode that is scattered mostly that way can be far off.", "It would be 24% higher without four-phonon scattering, the same with one isotope of each element, and the same by relaxation times, which treat every collision as resisting the flow. Tunnelling between modes gives 49% of it, or 0.25 W/(m K), which is left out of the shares of the heat above. Our own correction for the longest sound waves, which phono3py's mesh samples poorly, gives 8% of the conductivity. In grains of 100 nm, whose walls scatter every phonon, it is 0.46 W/(m K), or 90% as much. That includes 0.25 W/(m K) of tunnelling, which was calculated again with the walls' scattering added to the modes' widths. Of the heat in those grains, tunnelling aside, half is carried below 28 cm⁻¹ and nine tenths below 145, and the lowest three branches carry 60%. With tunnelling, the conductivity within such a grain is 0.51 W/(m K) along a, 0.48 along b and 0.41 along c. Tunnelling isn't calculated again for the mean values without four-phonon scattering and with one isotope of each element, but is held at 0.25 W/(m K).", "By the fitted force constants, the lowest optical mode at Γ is 36 cm⁻¹, with 78% of its kinetic energy on Ag and 16% on Te (15% on Te2); and the lowest mode of the waves that double the cell, at q = (1, 0, 1/2), is 29 cm⁻¹, with 53% of its kinetic energy on Te (27% on Te1 and 26% on Te2), 36% on Ag and 10% on Y. Under 40 cm⁻¹ the fit can be off by tens of cm⁻¹, and can hide a weak instability. A mode can be low because its atoms are heavy, so these shares needn't show which atom is held most loosely.", "At 600 K its phonons are strongly damped. Heat then also shifts their frequencies, which is left out, and can change the value by a third or more.", "A separate calculation of its harmonic spectrum, by frozen waves, found no imaginary mode at its own wavevectors."]}, "run_times": {"this_property": ["Drawing of randomly displaced supercells: 1 s on 4 vCPUs (AMD EPYC).", "r²SCAN+rVV10 single point, 164 runs: from 6 s (40 atoms, 4 k-points) to 29 s (40 atoms, 12 k-points) on 16 vCPUs, summing to 33 min.", "r²SCAN+rVV10 single point, 18 runs (24 atoms): from 18 s to 22 s (both of those: 2×2×2 k-mesh) on 4 vCPUs (AMD EPYC), summing to 6.2 min.", "r²SCAN DFPT permittivity and Born charges with their ground state (8 atoms, 120 k-points, further k-points of its own for the field's response): 53 s on 16 vCPUs (AMD EPYC).", "phono3py and FourPhonon, phonon Boltzmann transport with three-phonon scattering and randomly sampled four-phonon processes, after a fit of force constants to given forces (8 atoms, 1,274 three-phonon q-points): 6.2 min on 16 vCPUs (AMD EPYC).", "Together these used 11 vCPU-hours."]}}